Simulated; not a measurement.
{"formula": "Sn(SeO3)2", "space_group": "Pa-3", "property": "band gap", "method": {"name": "HSE06, without phonons or spin–orbit coupling, but for the values that name the coupling", "program": "dft"}, "notes": ["HSE06's band edges were sought on its k-mesh, at points where the ground state's bands lie at or near their edges, and where its own levels pointed to a narrower gap. So a place that symmetry doesn't fix is usually taken from those bands, and is only rough.", "The change that spin–orbit coupling makes to the gap is from HSE06 made self-consistent with it.", "Coordinates of k are in the reciprocal axes of the conventional cell."], "values": {"band_gap_eV": 4.69, "gap_type": "indirect", "valence_top_at": "near k = (0.33, 0.33, 0.33)", "conduction_bottom_at": "Γ", "least_direct_gap_eV": 4.79, "least_direct_gap_at": "Γ", "band_gap_with_spin_orbit_eV": 4.69, "least_direct_gap_with_spin_orbit_eV": 4.78}, "structure": {"cell": {"a": 8.226}, "sites": [["Sn", "4a", 0, 0, 0], ["Se", "8c", 0.3332, 0.3332, 0.3332], ["O", "24d", 0.0332, 0.7446, 0.465]], "relaxed_in": "r²SCAN", "starting_structure": "a calculated one from the Materials Project"}, "ground_state": {"method": "r²SCAN", "program": "dft", "energy_above_hull_meV_per_atom": 0, "band_gap_eV": 3.69, "band_gap_with_spin_orbit_eV": 3.69, "magnetic_order": "none"}, "notes_on_the_results": {"on_the_method": {"known_error": "In our tests on crystals other than halides to which it gave 4 to 6 eV, HSE06 missed 14 measured band gaps by 0.4 eV on average, nearly always too narrow, and 28 edges of absorption by as much, either way."}}, "run_times": {"this_property": ["HSE06 single point with band energies (36 atoms, 3×3×3 k-mesh, bands at 3 k-points): 45 s on 32 vCPUs (AMD EPYC).", "HSE06 single point with band energies (36 atoms, 2×2×2 k-mesh, bands at 1 k-point): 30 s on 16 vCPUs (AMD EPYC).", "HSE06+SOC single point with band energies (36 atoms, 2×2×2 k-mesh, bands at 1 k-point): 2.1 min on 32 vCPUs (AMD EPYC).", "Together these used 98 vCPU-minutes."]}}